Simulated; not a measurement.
{"formula": "AsTeCl", "space_group": "P3m1", "property": "effective masses", "method": {"name": "r²SCAN+rVV10 without spin–orbit coupling or phonons, as the bare bands' conductivity masses, averaged over each edge's carriers at 300 K", "program": "The DFT code and BoltzTraP2 26.3.1", "known_error": "In our tests against HSE06 with spin–orbit coupling, r²SCAN's mean masses were 8% off for the electrons of 12 semiconductors and 13% off for the holes of nine, which were mostly too light."}, "notes": ["A carrier's mass is the harmonic mean over directions.", "The distance to the next band is the least at one k-point, among the states within 0.1 eV of the edge.", "Spin–orbit coupling on its heavy atoms can change the masses markedly.", "Coordinates of k are in the reciprocal axes of the conventional cell.", "The remaining notes are on the crystal's structure and ground state.", "The gap in r²SCAN+rVV10 is typically 20 to 30% too narrow, by our tests.", "With spin–orbit coupling a gap in r²SCAN+rVV10 is usually too narrow, so it needn't be nearer the real one than the gap without."], "values": {"electron_mass_mₑ": 0.22, "electron_masses_by_direction_mₑ": {"in the ab plane": 0.17, "along c": 0.68}, "electron_density_of_states_mass_mₑ": 0.25, "effective_density_of_conduction_states_at_300_K_per_cm3": 3.2e+18, "conduction_bottom_at": "A", "distance_to_the_next_conduction_band_eV": 0.59, "hole_mass_mₑ": 0.84, "hole_masses_by_direction_mₑ": {"in the ab plane": 1.0, "along c": 0.63}, "hole_density_of_states_mass_mₑ": 1.7, "effective_density_of_valence_states_at_300_K_per_cm3": 5.6e+19, "valence_top_at": "near k = (0.03, 0.03, 0.5)", "distance_to_the_next_valence_band_eV": 0.93}, "structure": {"cell": {"a": 3.892, "c": 6.114}, "sites": [["As", "1a", 0, 0, 0], ["Te", "1b", "1/3", "2/3", 0.2601], ["Cl", "1c", "2/3", "1/3", 0.7294]], "relaxed_in": "r²SCAN+rVV10", "starting_structure": "a calculated one from the Alexandria database"}, "ground_state": {"method": "r²SCAN+rVV10", "program": "dft", "energy_above_hull_meV_per_atom": 0, "magnetic_order": "none"}, "run_times": {"this_property": ["r²SCAN+rVV10 single point with band energies, 6 runs (3 atoms, 144 k-points): from 5 s (bands at 1 k-point) to 11 s (bands at 320 k-points) on 4 vCPUs (AMD EPYC), summing to 55 s.", "BoltzTraP2, band interpolation and Boltzmann transport (3 atoms, 2 bands, 567 irreducible k-points): 10 s on 4 vCPUs (AMD EPYC).", "Together these used 4.3 vCPU-minutes."]}}